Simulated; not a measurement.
{"material": "amorphous SiO₂/largely crystalline HfO₂ with an oxide layer of 50% Rb and 50% Tb", "family": "dipole layers between amorphous silica and largely crystalline hafnia", "design": {"dopant": "Rb", "codopant": "Tb", "share": 50}, "added_cations_1e14_per_cm2": {"Rb": 3.63, "Tb": 3.63}, "method": "Learned potentials made this structure. NEP89 quenched the two films, and PET-MAD relaxed them, and then, with every mass set to 25 u, melted the middle of the stack at 5000 K, held it at 3200 K for 4.5 ps, cooled it to 1400 K in 9 ps and then to 100 K, and relaxed it. r²SCAN in our DFT code at 500 eV (PAW, Γ point, dipole correction) then relaxed it for up to 12 steps, towards 0.12 eV/Å. Atoms tagged 0 stayed where the potentials put them, and those tagged 2 moved as one body. The undoped stacks' and crystalline oxides' values were calculated beforehand in our DFT code, with the same PAW files. A threshold shift is the vacuum step of a blank, which is the same stack with a layer of HfO₂, less this stack's. The learned potential is poor for open 4f shells, so it melted Y in place of Tb, and only the DFT relaxation tells the two apart. There Tb is trivalent, with its 4f electrons held in the core, so their levels are left out of the gap.", "check_against_measurements": "This method missed its check: for six elements, differences between mean shifts were 0.32 V off, where 0.25 was allowed and predicting no change gives 0.44. That supports a large change's direction, and not its size. The other quantities are unchecked. No measured shift was compared for Rb. No measured shift was compared for Tb.", "limits": "There is no silicon channel, gate metal or fixed charge, and the layer was put at the interface by hand. The potentials have no explicit long-range electrostatics. PET-MAD's energies favour large dipoles more than r²SCAN's do, so it probably exaggerates differences between layers. The slab's free faces can set its gap. The melt's height is fixed by an assumed volume for each oxide, which the added thickness mostly repeats.", "note": "This is one small glass. Its step scatters from glass to glass by 0.6 to 1.2 V, depending on the layer, so only the mean of many is a prediction. A state's shares are as our DFT code divides it among the atoms, and another division would give other shares.", "caution": "Some of these results are doubtful; see the notes after them.", "zero_of_the_shifts": "The blank only adds HfO₂ to HfO₂, which should shift nothing, yet its vacuum step lies 0.26 ± 0.05 V from that of the stack with no layer, for an unknown cause. So the zero of these shifts is unsure by about that much, and those from the blank were mostly more negative than the measured ones.", "threshold_shift_of_all_cells_V": {"mean": -1.155, "standard_error": 0.095, "cells": 125, "mean_from_the_stack_with_no_layer": -0.887}, "r2SCAN": {"vacuum_step_hafnia_less_silica_eV": -2.339, "slab_gap_eV": 2.7, "highest_filled_state_shares": {"O": 0.94, "Si": 0.05, "Hf": 0.0, "Tb": 0.0, "Rb": 0.01}, "lowest_empty_state_shares": {"O": 0.4, "Si": 0.0, "Hf": 0.6, "Tb": 0.0, "Rb": 0.0}, "threshold_shift_V": 0.714, "largest_force_left_eV_per_angstrom": 0.075, "dopants": {"Rb": {"effective_coordination_number": 5.73, "oxygen_bond_angstrom": 2.89, "share_of_its_oxygens_on_Si": 0.86, "share_of_its_oxygens_on_Hf": 0.29}, "Tb": {"effective_coordination_number": 5.5, "oxygen_bond_angstrom": 2.304, "share_of_its_oxygens_on_Si": 0.43, "share_of_its_oxygens_on_Hf": 0.71}}, "Si_O_Si_bridges": 40, "oxygens_on_one_Si": 16, "O_O_bonds": 0}, "structure_from_the_learned_potentials": {"cell_angstrom": [10.5, 10.5, 29.0], "elements": "O Si O O O O O O O O O O O Si Si Si O O Si Si O O O O Si Si O Si Si O Si O Si O O O O Si O Si Si O O O Si O O O O O Si O O O O O O O Si O Si O Si O O Si Si Si Si O O O O Hf O O O Hf O O O Hf O O Hf O O Hf Hf O O Hf O O O O Hf O O O O Hf Hf O Hf O Hf Hf O Hf O O O Hf O O Hf O O Hf O O O Hf Hf O Hf O O O O Hf Hf O O Hf O O O O O Hf O O O O Tb Rb O O Rb O Rb Tb Tb O O O Tb Rb", "tags": "1001100011101111001100100000111001101100011111010110100111100001110011001211212221112211222111111221212222212112122211212211211122122112211122211111111111111111", "positions_angstrom": [[5.125, 7.728, 12.237], [8.002, 7.991, 6.079], [7.133, 3.147, 7.45], [7.942, 6.541, 9.481], [2.373, 2.914, 18.486], [8.863, 3.274, 5.542], [6.727, 7.056, 5.692], [1.797, 2.548, 8.528], [7.536, 9.044, 13.429], [2.197, 7.45, 13.03], [3.568, 5.936, 10.901], [3.029, 1.208, 6.614], [5.666, 7.382, 14.845], [3.867, 0.603, 11.664], [8.131, 0.01, 12.909], [2.381, 7.829, 14.628], [7.755, 9.486, 5.417], [6.931, 1.698, 5.193], [4.907, 6.225, 11.742], [0.889, 7.478, 12.016], [6.109, 5.636, 7.825], [7.339, 0.576, 7.553], [0.017, 3.015, 10.505], [2.779, 5.827, 8.43], [5.842, 5.8, 6.238], [6.678, 1.872, 8.32], [9.803, 2.257, 7.997], [6.895, 0.259, 5.994], [4.259, 8.876, 9.497], [0.89, 8.007, 15.202], [2.572, 2.263, 16.927], [10.271, 7.116, 8.21], [10.006, 3.238, 6.679], [0.914, 8.963, 11.366], [4.808, 5.344, 13.135], [5.298, 10.439, 5.996], [6.01, 5.624, 10.682], [6.334, 1.941, 11.357], [10.113, 4.796, 7.125], [2.876, 5.554, 6.83], [8.895, 7.682, 8.868], [6.475, 2.926, 12.617], [6.998, 0.522, 11.866], [1.143, 6.449, 10.72], [4.833, 6.024, 14.615], [9.501, 10.427, 12.048], [8.03, 8.326, 7.663], [7.031, 2.189, 9.877], [1.516, 6.285, 6.246], [4.38, 9.824, 10.774], [10.247, 9.862, 10.701], [4.183, 9.732, 8.162], [4.742, 1.845, 11.023], [0.881, 2.665, 6.03], [4.234, 6.1, 6.107], [9.233, 8.812, 9.956], [10.05, 7.086, 12.796], [2.847, 8.109, 9.581], [2.519, 6.572, 9.845], [3.01, 3.944, 6.637], [10.464, 6.344, 6.786], [6.355, 4.455, 5.422], [4.367, 0.51, 7.2], [1.003, 2.505, 16.499], [0.244, 0.484, 9.669], [6.33, 6.396, 9.263], [2.219, 2.569, 6.949], [7.271, 3.165, 5.837], [0.328, 2.103, 9.28], [5.473, 7.779, 9.32], [9.401, 7.14, 5.78], [5.075, 1.674, 8.102], [7.98, 4.355, 19.878], [9.356, 9.837, 23.379], [2.819, 0.702, 17.439], [3.003, 8.338, 17.404], [5.855, 8.374, 21.986], [0.026, 2.87, 18.253], [2.356, 0.597, 21.799], [2.356, 3.122, 21.988], [7.606, 0.631, 23.755], [7.579, 7.969, 18.088], [8.241, 8.948, 16.474], [9.182, 4.103, 17.486], [7.605, 7.255, 22.276], [4.104, 5.882, 23.747], [5.37, 4.965, 15.709], [5.445, 9.09, 13.717], [2.356, 9.839, 23.381], [4.107, 8.689, 23.807], [9.354, 0.591, 21.796], [5.989, 0.482, 19.723], [7.028, 2.772, 15.893], [7.751, 9.611, 19.32], [4.487, 4.696, 19.176], [7.543, 6.977, 20.135], [7.497, 4.649, 16.443], [4.106, 0.631, 23.751], [2.356, 8.372, 21.988], [3.486, 9.035, 14.864], [5.856, 5.848, 21.794], [6.334, 5.284, 19.847], [4.105, 2.006, 22.28], [9.355, 3.117, 21.991], [5.856, 4.591, 23.376], [7.602, 3.441, 23.806], [4.104, 7.258, 22.278], [9.487, 0.19, 19.721], [7.604, 8.689, 23.803], [4.376, 9.795, 16.894], [4.264, 1.723, 20.188], [0.607, 3.438, 23.806], [2.277, 6.093, 18.198], [5.856, 9.84, 23.379], [9.357, 8.368, 21.988], [0.603, 5.879, 23.756], [2.574, 5.041, 19.756], [8.388, 5.783, 15.177], [9.359, 5.841, 21.795], [2.504, 0.876, 19.588], [2.35, 5.846, 21.797], [4.106, 3.441, 23.806], [6.618, 5.925, 17.89], [2.264, 8.178, 19.25], [0.605, 7.252, 22.281], [0.496, 1.752, 20.072], [9.51, 5.758, 19.634], [3.741, 7.021, 20.124], [0.606, 8.688, 23.807], [7.605, 5.882, 23.747], [3.682, 9.756, 19.516], [2.355, 4.59, 23.379], [7.604, 2.004, 22.281], [0.669, 7.064, 20.193], [5.583, 8.349, 17.655], [0.606, 2.003, 22.28], [5.855, 3.123, 21.985], [0.532, 4.419, 19.557], [9.262, 6.885, 18.056], [9.364, 1.185, 18.008], [5.858, 0.597, 21.799], [9.356, 4.589, 23.38], [0.603, 0.629, 23.751], [0.89, 9.801, 19.46], [5.743, 0.631, 17.8], [4.618, 0.4, 13.138], [7.692, 0.629, 16.364], [8.736, 4.661, 11.606], [5.708, 10.427, 15.374], [3.28, 6.44, 15.168], [1.002, 0.618, 14.087], [3.595, 2.614, 15.768], [0.728, 5.293, 15.899], [5.412, 2.27, 14.49], [4.355, 6.457, 17.432], [2.361, 0.944, 11.852], [8.414, 0.796, 14.285], [7.586, 1.539, 20.175], [9.106, 7.758, 14.681], [2.354, 3.558, 11.494]]}, "structure_after_r2SCAN": {"cell_angstrom": [10.5, 10.5, 29.0], "elements": "O Si O O O O O O O O O O O Si Si Si O O Si Si O O O O Si Si O Si Si O Si O Si O O O O Si O Si Si O O O Si O O O O O Si O O O O O O O Si O Si O Si O O Si Si Si Si O O O O Hf O O O Hf O O O Hf O O Hf O O Hf Hf O O Hf O O O O Hf O O O O Hf Hf O Hf O Hf Hf O Hf O O O Hf O O Hf O O Hf O O O Hf Hf O Hf O O O O Hf Hf O O Hf O O O O O Hf O O O O Tb Rb O O Rb O Rb Tb Tb O O O Tb Rb", "tags": "1001100011101111001100100000111001101100011111010110100111100001110011001211212221112211222111111221212222212112122211212211211122122112211122211111111111111111", "positions_angstrom": [[5.164, 7.491, 12.096], [8.002, 7.991, 6.079], [7.133, 3.147, 7.45], [7.977, 6.53, 9.494], [2.542, 2.24, 18.405], [8.863, 3.274, 5.542], [6.727, 7.056, 5.692], [1.797, 2.548, 8.528], [7.707, 8.759, 13.286], [2.274, 7.239, 12.931], [3.57, 5.747, 10.844], [3.029, 1.208, 6.614], [5.898, 7.004, 14.622], [3.988, 0.458, 11.712], [8.248, -0.231, 12.856], [2.536, 7.377, 14.556], [7.755, 9.486, 5.417], [6.931, 1.698, 5.193], [4.95, 5.991, 11.607], [0.95, 7.354, 11.948], [6.109, 5.636, 7.825], [7.339, 0.576, 7.553], [0.039, 2.894, 10.531], [2.779, 5.827, 8.43], [5.842, 5.8, 6.238], [6.678, 1.872, 8.32], [9.803, 2.257, 7.997], [6.895, 0.259, 5.994], [4.348, 8.846, 9.477], [1.052, 7.427, 15.181], [2.774, 1.674, 16.83], [10.271, 7.116, 8.21], [10.006, 3.238, 6.679], [0.954, 8.867, 11.362], [4.954, 5.023, 12.919], [5.298, 10.439, 5.996], [6.037, 5.451, 10.529], [6.483, 1.794, 11.401], [10.113, 4.796, 7.125], [2.876, 5.554, 6.83], [8.895, 7.682, 8.868], [6.758, 2.734, 12.668], [7.053, 0.316, 11.887], [1.168, 6.377, 10.636], [5.069, 5.646, 14.406], [9.598, 10.41, 11.983], [8.03, 8.326, 7.663], [7.065, 2.081, 9.887], [1.516, 6.285, 6.246], [4.584, 9.776, 10.75], [10.334, 9.808, 10.655], [4.183, 9.732, 8.162], [4.859, 1.774, 11.227], [0.881, 2.665, 6.03], [4.234, 6.1, 6.107], [9.256, 8.803, 9.952], [10.116, 6.922, 12.696], [2.959, 8.06, 9.676], [2.572, 6.522, 9.842], [3.01, 3.944, 6.637], [10.464, 6.344, 6.786], [6.355, 4.455, 5.422], [4.367, 0.51, 7.2], [1.209, 1.878, 16.371], [0.341, 0.411, 9.603], [6.381, 6.371, 9.228], [2.219, 2.569, 6.949], [7.271, 3.165, 5.837], [0.345, 2.047, 9.26], [5.556, 7.762, 9.282], [9.401, 7.14, 5.78], [5.075, 1.674, 8.102], [8.132, 3.598, 19.628], [9.536, 9.031, 23.192], [3.03, 0.091, 17.256], [3.168, 7.619, 17.201], [6.036, 7.568, 21.798], [0.216, 2.2, 18.108], [2.536, -0.209, 21.612], [2.537, 2.316, 21.8], [7.787, -0.175, 23.568], [7.716, 7.312, 17.957], [8.371, 8.405, 16.428], [9.48, 3.557, 17.359], [7.785, 6.449, 22.088], [4.284, 5.076, 23.56], [5.619, 4.514, 15.428], [5.616, 8.783, 13.567], [2.537, 9.033, 23.193], [4.287, 7.884, 23.62], [9.534, -0.215, 21.609], [6.217, -0.285, 19.568], [7.178, 2.288, 15.945], [7.934, 8.889, 19.233], [4.657, 3.967, 18.965], [7.724, 6.215, 19.961], [7.782, 4.128, 16.326], [4.286, -0.175, 23.563], [2.536, 7.566, 21.801], [3.634, 8.587, 14.799], [6.037, 5.042, 21.607], [6.495, 4.532, 19.644], [4.286, 1.2, 22.093], [9.536, 2.311, 21.804], [6.036, 3.785, 23.189], [7.783, 2.635, 23.618], [4.285, 6.452, 22.09], [9.709, -0.539, 19.527], [7.785, 7.883, 23.615], [4.536, 9.141, 16.759], [4.433, 0.936, 20.026], [0.788, 2.632, 23.618], [2.413, 5.33, 17.978], [6.037, 9.034, 23.192], [9.538, 7.562, 21.8], [0.784, 5.073, 23.568], [2.727, 4.293, 19.55], [8.633, 5.242, 15.012], [9.54, 5.035, 21.607], [2.687, 0.136, 19.414], [2.53, 5.04, 21.61], [4.287, 2.635, 23.618], [6.771, 5.268, 17.726], [2.408, 7.423, 19.025], [0.786, 6.446, 22.094], [0.687, 0.989, 19.907], [9.67, 5.022, 19.397], [3.887, 6.27, 19.911], [0.787, 7.882, 23.62], [7.786, 5.076, 23.56], [3.805, 9.002, 19.278], [2.536, 3.784, 23.191], [7.785, 1.198, 22.094], [0.84, 6.291, 19.994], [5.74, 7.674, 17.518], [0.787, 1.197, 22.092], [6.036, 2.318, 21.798], [0.693, 3.67, 19.476], [9.382, 6.207, 17.851], [9.547, 0.539, 17.87], [6.039, -0.208, 21.611], [9.536, 3.783, 23.192], [0.784, -0.177, 23.564], [1.039, 9.044, 19.236], [5.892, -0.009, 17.694], [4.676, 0.118, 13.187], [7.812, 0.102, 16.314], [8.758, 4.556, 11.502], [5.869, 9.91, 15.305], [3.491, 5.981, 14.948], [1.198, 0.085, 13.994], [3.798, 2.22, 15.76], [0.976, 4.572, 15.468], [5.609, 1.939, 14.454], [4.508, 5.744, 17.243], [2.473, 0.77, 11.821], [8.51, 0.479, 14.274], [7.763, 0.819, 20.003], [9.251, 7.292, 14.649], [2.43, 3.385, 11.422]]}, "notes_on_the_results": {"known_limit": "Where our DFT code holds a lanthanide's 4f shell in the core, it uses pslibrary's PAW files with an added f projector. That projector was set by agreement with VASP, so a repeat in VASP isn't wholly independent. "}, "run_times": ["melt and quench of 2 cells with the learned potential PET-MAD, 64 runs (160 atoms): 2,003 to 4,885 s each on 4 vCPUs (AMD EPYC, Intel Xeon).", "r²SCAN relaxation in our DFT code, 125 runs (160 atoms): 117 to 984 s each on 16 vCPUs (AMD EPYC, Intel Xeon).", "HSE06 single point in our DFT code, 4 runs (160 atoms): 508 to 634 s each on 16 vCPUs (AMD EPYC)."]}